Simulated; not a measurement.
{"formula": "Mn2TiGe", "space_group": "Fm-3m", "property": "relaxed structure and formation energy", "method": {"name": "r²SCAN", "program": "dft", "known_error": "On magnetic metals in our tests, it missed measured formation enthalpies by 0.08 eV per atom and volumes by 2% on average. Its competing phases and elements may have used any of our builds. Put on one zero, their energies agreed within 0.13 meV per atom in nine of ten, but about one magnetic run in fifty ended in another state."}, "notes": ["A learned potential took the relaxation's first steps, and DFT finished it. No distortion of lower symmetry was looked for, except any that an order of spins or orbitals brings, so the crystal may be unstable against one.", "The hull is built from a list of measured and predicted phases of these elements, in the same method. Most of those were relaxed by a learned potential and then loosely by DFT, which in a few left the potential's cell as it was.", "In our tests the cohesive energies of 22 transition metals missed by 0.4 eV per atom on average, and a compound carries its elements' errors in proportion.", "The states at the Fermi level are averaged over about 0.1 eV.", "Our list of phases has no other structure of this formula, so none was compared.", "r²SCAN can give a metal moments that are too large, or that the real one lacks, and can choose the wrong order.", "r²SCAN's large moments on Mn made several metals' volumes over 5% too large in our tests."], "values": {"formation_energy_eV_per_atom": -0.276, "energy_above_hull_meV_per_atom": 160, "cohesive_energy_eV_per_atom": 4.03, "band_gap_eV": 0.0, "states_at_fermi_level_per_eV_per_atom": 0.56, "unenhanced_sommerfeld_coefficient_mJ_per_K2_per_mol_of_atoms": 1.32, "density_g_per_cm3": 6.83, "volume_Å3_per_atom": 14.01, "magnetic_order": "ferrimagnetic", "kind_of_order_is_decided_in_this_method": true, "net_moment_μB_per_formula_unit": 4.81, "dimensions_of_bonding": 3, "is_polar": false, "nearest_neighbours_Å": {"Mn–Ge": 2.63, "Mn–Ti": 2.63}, "neighbours": {"Mn": "4 Ti at 2.63 Å, 4 Ge at 2.63 Å and 6 Mn at 3.04 Å", "Ti": "8 Mn at 2.63 Å and 6 Ge at 3.04 Å", "Ge": "8 Mn at 2.63 Å and 6 Ti at 3.04 Å"}, "lowest_mixture_of_other_formulas": [{"formula": "TiMnGe", "space_group": "P-62m", "share_of_atoms": 0.75, "formation_energy_eV_per_atom": -0.582, "structure_is_from": "the Materials Project"}, {"formula": "Mn", "share_of_atoms": 0.25}], "energy_above_that_mixture_meV_per_atom": 160}, "structure": {"cell": {"a": 6.075}, "sites": [["Mn", "8c", 0.25, 0.25, 0.25], ["Ti", "4a", 0, 0, 0], ["Ge", "4b", 0.5, 0.5, 0.5]], "relaxed_in": "r²SCAN", "before_relaxation": {"source": "a calculated one from the Alexandria database", "space_group": "Fm-3m", "cell": {"a": 5.871}, "sites": [["Mn", "8c", 0.25, 0.25, 0.25], ["Ti", "4a", 0, 0, 0], ["Ge", "4b", 0.5, 0.5, 0.5]]}}, "notes_on_the_results": {"notes": ["The formation energy is relative to antiferromagnetic δ-Mn (lower in r²SCAN than its usual form), ω-Ti (lower in r²SCAN than its usual form) and diamond Ge."]}, "run_times": {"relaxation_and_ground_state": ["The learned potential PET-OMat, first guess at the structure, which DFT may not use (4 atoms): 8 s on 4 vCPUs (Intel Xeon).", "r²SCAN single point (4 atoms, 6×6×6 k-mesh, spin-polarised): 7 s on 4 vCPUs (AMD EPYC).", "r²SCAN relaxation (4 atoms, 9×9×9 k-mesh, spin-polarised, 6 steps): 11 s on 4 vCPUs (AMD EPYC).", "r²SCAN relaxation, 2 runs (spin-polarised): 9 s (4 atoms, 16×16×16 k-mesh, 5 steps) and 10 s (8 atoms, 392 k-points, 6 steps) on 16 vCPUs (AMD EPYC).", "r²SCAN single point, 9 runs (spin-polarised): from 5 s (4 atoms, 8×8×8 k-mesh, light settings) to 17 s (8 atoms, 864 k-points) on 4 vCPUs (AMD EPYC), summing to 85 s.", "r²SCAN single point with band energies (4 atoms, 16×16×16 k-mesh, bands at 132 k-points, spin-polarised): 20 s on 4 vCPUs (AMD EPYC).", "Together these used 14 vCPU-minutes."]}}